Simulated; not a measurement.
{"formula": "Co2Ta9S6", "space_group": "P-62m", "property": "band gap", "method": {"name": "HSE06, without phonons or spin–orbit coupling", "program": "dft", "known_error": "In our tests HSE06 left no gap in two magnets that are measured to have one of about 1 eV or more."}, "notes": ["The calculation keeps the crystal's symmetry, so it could miss a gap that needs orbitals or charges to order, or atoms to pair.", "The remaining notes are on the crystal's structure and ground state.", "r²SCAN can give a metal moments that are too large, or that the real one lacks, and can choose the wrong order."], "values": {"band_gap_eV": 0.0, "sizes_of_the_largest_moments_within_atomic_spheres_μB": {"Co": 1.43}}, "structure": {"cell": {"a": 10.294, "c": 6.602}, "sites": [["Co", "4h", "1/3", "2/3", 0.2244], ["Ta", "6i", 0.4566, 0, 0.2513], ["Ta", "6j", 0.1927, 0.7387, 0], ["Ta", "6k", 0.2102, 0.7398, 0.5], ["S", "3f", 0.2737, 0, 0], ["S", "3g", 0.2741, 0, 0.5], ["S", "6i", 0.703, 0, 0.2602]], "relaxed_in": "r²SCAN", "starting_structure": "a measured one from the Crystallography Open Database"}, "ground_state": {"method": "r²SCAN", "program": "dft", "energy_above_hull_meV_per_atom": 0, "band_gap_eV": 0.0, "band_gap_with_spin_orbit_eV": 0.0, "magnetic_order": "antiferromagnetic"}, "run_times": {"this_property": ["HSE06 single point with band energies, 2 runs (34 atoms, 16 k-points, bands at 5 k-points, spin-polarised): 3.4 to 3.5 min each on 32 vCPUs (AMD EPYC).", "PBEsol+U single point, 5 runs (34 atoms, 12 k-points, spin-polarised): 24 to 61 s each on 4 vCPUs (AMD EPYC), summing to 3.2 min.", "PBEsol+U search for the lowest filling of the orbitals (34 atoms, 12 k-points, spin-polarised, light settings): 86 s on 4 vCPUs (AMD EPYC).", "Together these used 4.0 vCPU-hours."]}}